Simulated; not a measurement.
{"material": "NbZn₃ on SiGe(110)", "family": "metallic compounds on silicon and germanium", "design": {"semiconductor": "SiGe", "face": "(110)", "contact": "NbZn3"}, "name": "NbZn₃ on SiGe(110)", "semiconductor": "SiGe", "semiconductor_face": "(110)", "contact": "NbZn3", "contact_structure": "relaxed from COD 2310977", "contact_space_group": "Pm-3m", "spin": "none, so any magnetic order is left out", "terminating_element": null, "segregated_element": null, "method": "Periodic cells of alternating semiconductor and contact, each with two interfaces and its own orientation of the contact, which takes the strain. The learned potential PET-MAD chose each cell's endings and arrangement. Our DFT code then relaxed all but the semiconductor's middle in r²SCAN (PAW, 480 eV). A barrier joins r²SCAN's Fermi level to the bulk's HSE06 band edges through the electrostatic potential in that middle, with spin–orbit coupling in the valence edge. It and the interface energy are means of the cell's two interfaces. The interface energy is against the bulk semiconductor and the strained contact, whose strain energy is the learned potential's, at the chemical potentials given, which are in the middle of any range that is left free, and against the pure element for any added atoms. That with no reservoir has each cell at the potentials that favour it least, of those that the two crystals allow. A relaxation has settled once its forces are under 0.12 eV/Å and the next step promises under 0.03 eV, or once they are under 0.35 eV/Å and two steps have gained under 0.03 eV.", "check_against_measurements": {"summary": "This method failed its comparison with measurements on such contacts. Against published barriers of 12 compound contacts on Si and Ge, half of them sputtered nitrides and most with one reading, it was 0.30 eV off (root mean square). The difference between two contacts was 0.36 eV off, which is worse than the 0.26 eV of predicting none, and had the right sign in only 7 of 18 pairs that differ by 0.2 eV or more. Three of the nitrides, including the worst miss, had an amorphous layer at the interface, which the calculation lacks, but it fails without them too. SiGe and interface energies are unchecked. So these values are this method's, and aren't known to be a real contact's.", "properties": {}}, "notes": ["every interface is clean and at 0 K; the search lets the outer 3 to 4 Å of each crystal mix, which for a reactive metal can take up most or all of the contact, as that may be only 11 Å thick", "the search is short and can miss the lowest arrangement, and the barriers have no image lowering or band bending", "the k-mesh is shifted to leave out the zone's centre, so states at a band's very edge aren't sampled; a negative barrier means that the Fermi level lies in the band, and its size is rough", "VASP supplied the band edges' small steps from the k-mesh to the true extrema, and the spin–orbit shift", "SiGe is an ordered crystal, which stands for the alloy with equal parts"], "caution": "Some of these results are doubtful; see the notes after them.", "electron_barrier_eV": 0.62, "hole_barrier_eV": 0.41, "hse06_band_gap_eV": 1.03, "interface_energy_J_per_m2": 0.79, "interface_energy_with_no_reservoir_J_per_m2": 0.96, "values_are": "means over the cells", "cells_without_a_result": 0, "barrier_standard_error_eV": 0.07, "barrier_standard_error_is": "from these cells' scatter", "chemical_potentials_against_the_elements_eV": {"Si": 0.01, "Ge": 0.01, "Nb": -0.42, "Zn": -0.13}, "cells": [{"contact_face": "(110)", "contact_strains_percent": [0.5, 0.5], "area_angstrom2": 43.5, "formula": "Ge27Nb13Si25Zn30", "electron_barrier_eV": 0.76, "hole_barrier_eV": 0.27, "interface_energy_J_per_m2": 0.68, "rough_electron_barriers_at_the_semiconductors_upper_and_lower_faces_from_the_field_in_its_middle_eV": [0.99, 0.54], "depth_of_the_deepest_atom_whose_bonding_differs_from_the_bulks_angstrom": 4.0, "k_mesh": [4, 4, 1], "largest_force_eV_per_angstrom": 0.116, "relaxation_settled": true, "thickest_mixed_layer_angstrom": 1.5, "contact_atoms": 43, "contact_atoms_over_3.6_angstrom_from_the_semiconductors": 23, "structure_from_the_learned_potential": {"lattice_angstrom": [[3.921, 5.545, 0.0], [-3.921, 5.545, 0.0], [-2.038, 1.163, 39.953]], "species": ["Zn", "Zn", "Nb", "Nb", "Zn", "Zn", "Zn", "Si", "Nb", "Nb", "Si", "Zn", "Si", "Ge", "Ge", "Ge", "Ge", "Ge", "Si", "Si", "Si", "Si", "Ge", "Ge", "Si", "Si", "Ge", "Ge", "Si", "Si", "Ge", "Ge", "Si", "Si", "Ge", "Ge", "Si", "Si", "Ge", "Ge", "Si", "Si", "Ge", "Ge", "Si", "Si", "Ge", "Ge", "Si", "Si", "Ge", "Ge", "Ge", "Ge", "Si", "Si", "Si", "Si", "Nb", "Ge", "Ge", "Ge", "Ge", "Nb", "Nb", "Zn", "Zn", "Zn", "Zn", "Zn", "Zn", "Zn", "Zn", "Nb", "Nb", "Zn", "Zn", "Zn", "Zn", "Nb", "Nb", "Zn", "Zn", "Zn", "Zn", "Zn", "Zn", "Nb", "Nb", "Zn", "Zn", "Zn", "Zn", "Zn", "Zn"], "cartesian_positions_angstrom": [[0.005, 8.464, -16.499], [-0.005, 2.903, -16.494], [0.086, 5.673, -16.359], [3.833, 5.68, -16.29], [-1.905, 7.034, -15.133], [-1.914, 4.355, -15.056], [1.895, 7.221, -15.024], [1.894, 4.412, -15.035], [-0.141, 8.676, -13.77], [0.121, 2.936, -13.746], [0.022, 0.313, -13.671], [-0.04, 5.9, -13.576], [1.908, 7.788, -12.272], [-1.89, 7.784, -12.082], [-0.639, 4.392, -11.7], [0.736, 10.036, -11.706], [1.937, 6.877, -9.986], [-1.937, 6.993, -9.735], [0.036, 11.147, -9.738], [-0.037, 5.534, -9.721], [1.957, 8.272, -7.949], [-1.947, 8.38, -7.821], [0.032, 9.713, -7.827], [-0.02, 4.14, -7.799], [-3.907, 5.556, -5.873], [-0.009, 5.549, -5.867], [-1.953, 6.948, -5.886], [1.96, 6.932, -5.922], [-1.96, 8.317, -3.921], [-1.96, 2.772, -3.921], [0.0, 9.703, -3.921], [0.0, 4.158, -3.921], [0.0, 0.0, -1.96], [0.0, 5.545, -1.96], [-1.96, 6.931, -1.96], [1.96, 6.931, -1.96], [-1.96, 8.317, 0.0], [-1.96, 2.772, 0.0], [0.0, 9.703, 0.0], [0.0, 4.158, 0.0], [-3.921, 5.545, 1.96], [0.0, 5.545, 1.96], [-1.96, 6.931, 1.96], [1.96, 6.931, 1.96], [1.96, 2.772, 3.921], [-1.96, 2.772, 3.921], [0.0, 9.703, 3.921], [0.0, 4.158, 3.921], [-3.959, 5.532, 5.917], [0.036, 5.534, 5.871], [-1.975, 6.895, 5.873], [1.961, 6.971, 5.91], [0.097, 4.104, 7.8], [-0.021, 9.759, 7.921], [-1.938, 2.842, 7.884], [1.693, 6.9, 9.664], [-0.474, 6.135, 8.983], [-1.722, 7.998, 8.007], [1.97, 4.228, 9.984], [-0.043, 2.72, 11.119], [4.015, 5.438, 11.087], [-0.208, 5.366, 11.253], [-0.07, 8.223, 11.138], [-2.081, 6.846, 12.459], [1.915, 6.852, 12.374], [-2.054, 4.05, 12.62], [1.903, 4.089, 12.743], [-0.097, 2.711, 13.962], [3.847, 5.466, 13.982], [-0.055, 8.223, 13.972], [-0.083, 5.482, 14.005], [-2.047, 6.843, 15.275], [1.892, 6.85, 15.271], [-2.042, 4.077, 15.357], [1.885, 4.068, 15.354], [-0.076, 5.464, 16.7], [3.844, 5.468, 16.693], [-0.081, 2.677, 16.692], [-0.074, 8.216, 16.693], [1.883, 6.844, 18.052], [-2.041, 6.846, 18.046], [-2.038, 4.071, 18.07], [1.89, 4.07, 18.067], [-0.08, 2.675, 19.432], [-0.073, 8.22, 19.428], [3.842, 5.474, 19.439], [-0.076, 5.465, 19.422], [1.884, 4.067, 20.778], [-2.043, 4.079, 20.782], [1.886, 6.844, 20.828], [-2.035, 6.844, 20.806], [3.838, 5.481, 22.184], [-0.072, 5.445, 22.12], [-0.072, 8.245, 22.15], [-0.084, 2.651, 22.16]]}, "structure_relaxed_in_r2scan": {"lattice_angstrom": [[3.921, 5.545, 0.0], [-3.921, 5.545, 0.0], [-2.042, 1.147, 39.953]], "species": ["Zn", "Zn", "Nb", "Nb", "Zn", "Zn", "Zn", "Si", "Nb", "Nb", "Si", "Zn", "Si", "Ge", "Ge", "Ge", "Ge", "Ge", "Si", "Si", "Si", "Si", "Ge", "Ge", "Si", "Si", "Ge", "Ge", "Si", "Si", "Ge", "Ge", "Si", "Si", "Ge", "Ge", "Si", "Si", "Ge", "Ge", "Si", "Si", "Ge", "Ge", "Si", "Si", "Ge", "Ge", "Si", "Si", "Ge", "Ge", "Ge", "Ge", "Si", "Si", "Si", "Si", "Nb", "Ge", "Ge", "Ge", "Ge", "Nb", "Nb", "Zn", "Zn", "Zn", "Zn", "Zn", "Zn", "Zn", "Zn", "Nb", "Nb", "Zn", "Zn", "Zn", "Zn", "Nb", "Nb", "Zn", "Zn", "Zn", "Zn", "Zn", "Zn", "Nb", "Nb", "Zn", "Zn", "Zn", "Zn", "Zn", "Zn"], "cartesian_positions_angstrom": [[0.008, 8.458, -16.483], [0.002, 2.905, -16.48], [0.086, 5.664, -16.316], [3.842, 5.685, -16.267], [-1.911, 7.045, -15.114], [-1.927, 4.339, -15.059], [1.904, 7.23, -15.051], [1.914, 4.416, -15.031], [-0.147, 8.663, -13.758], [0.117, 2.92, -13.752], [0.028, 0.298, -13.66], [-0.058, 5.88, -13.58], [1.915, 7.821, -12.247], [-1.92, 7.845, -12.049], [-0.657, 4.401, -11.697], [0.724, 10.022, -11.692], [1.936, 6.887, -9.968], [-1.944, 6.98, -9.712], [0.027, 11.139, -9.715], [-0.035, 5.536, -9.702], [1.955, 8.271, -7.933], [-1.951, 8.381, -7.801], [0.028, 9.707, -7.811], [-0.024, 4.138, -7.79], [-3.908, 5.55, -5.872], [-0.009, 5.542, -5.866], [-1.955, 6.945, -5.881], [1.958, 6.93, -5.919], [-1.96, 8.317, -3.921], [-1.96, 2.772, -3.921], [0.0, 9.703, -3.921], [0.0, 4.158, -3.921], [0.0, 0.0, -1.96], [0.0, 5.545, -1.96], [-1.96, 6.931, -1.96], [1.96, 6.931, -1.96], [-1.96, 8.317, 0.0], [-1.96, 2.772, 0.0], [0.0, 9.703, 0.0], [0.0, 4.158, 0.0], [-3.921, 5.545, 1.96], [0.0, 5.545, 1.96], [-1.96, 6.931, 1.96], [1.96, 6.931, 1.96], [1.96, 2.772, 3.921], [-1.96, 2.772, 3.921], [0.0, 9.703, 3.921], [0.0, 4.158, 3.921], [-3.963, 5.546, 5.899], [0.025, 5.54, 5.855], [-1.978, 6.905, 5.873], [1.95, 6.977, 5.907], [0.114, 4.081, 7.75], [-0.04, 9.783, 7.918], [-1.949, 2.874, 7.869], [1.736, 6.965, 9.669], [-0.408, 6.085, 8.957], [-1.664, 7.983, 8.017], [1.914, 4.274, 9.959], [-0.063, 2.682, 11.111], [4.016, 5.416, 11.063], [-0.213, 5.35, 11.254], [-0.062, 8.236, 11.075], [-2.067, 6.838, 12.433], [1.89, 6.82, 12.377], [-2.075, 4.038, 12.592], [1.92, 4.068, 12.702], [-0.095, 2.67, 13.963], [3.852, 5.467, 13.972], [-0.061, 8.201, 13.979], [-0.083, 5.489, 14.017], [-2.058, 6.84, 15.29], [1.891, 6.846, 15.293], [-2.03, 4.071, 15.323], [1.878, 4.068, 15.317], [-0.078, 5.456, 16.708], [3.844, 5.453, 16.696], [-0.08, 2.682, 16.698], [-0.08, 8.229, 16.695], [1.887, 6.84, 18.071], [-2.04, 6.844, 18.06], [-2.038, 4.068, 18.055], [1.894, 4.074, 18.052], [-0.073, 2.678, 19.436], [-0.078, 8.23, 19.424], [3.846, 5.458, 19.434], [-0.08, 5.455, 19.423], [1.885, 4.067, 20.774], [-2.041, 4.07, 20.777], [1.88, 6.842, 20.845], [-2.037, 6.842, 20.831], [3.836, 5.464, 22.194], [-0.076, 5.438, 22.114], [-0.078, 8.22, 22.141], [-0.08, 2.661, 22.18]]}}, {"contact_face": "(110)", "contact_strains_percent": [0.5, 0.5], "area_angstrom2": 65.2, "formula": "Ge40Nb18Si44Zn49", "electron_barrier_eV": 0.61, "hole_barrier_eV": 0.42, "interface_energy_J_per_m2": 0.94, "rough_electron_barriers_at_the_semiconductors_upper_and_lower_faces_from_the_field_in_its_middle_eV": [0.56, 0.67], "k_mesh": [4, 4, 1], "largest_force_eV_per_angstrom": 0.079, "relaxation_settled": true, "thickest_mixed_layer_angstrom": 0.1, "contact_atoms": 67, "contact_atoms_over_3.6_angstrom_from_the_semiconductors": 47, "structure_from_the_learned_potential": {"lattice_angstrom": [[3.921, 5.545, 0.0], [-7.841, 5.545, 0.0], [-1.255, 3.634, 42.573]], "species": ["Zn", "Nb", "Nb", "Zn", "Zn", "Nb", "Zn", "Zn", "Zn", "Zn", "Zn", "Zn", "Zn", "Zn", "Zn", "Nb", "Nb", "Nb", "Si", "Si", "Si", "Ge", "Ge", "Si", "Ge", "Si", "Ge", "Ge", "Si", "Si", "Ge", "Ge", "Si", "Si", "Ge", "Si", "Ge", "Si", "Ge", "Si", "Ge", "Ge", "Si", "Si", "Si", "Si", "Ge", "Ge", "Ge", "Si", "Si", "Si", "Ge", "Ge", "Ge", "Si", "Si", "Si", "Ge", "Ge", "Ge", "Si", "Si", "Si", "Ge", "Ge", "Ge", "Si", "Si", "Si", "Ge", "Ge", "Ge", "Si", "Si", "Si", "Ge", "Ge", "Ge", "Si", "Si", "Si", "Ge", "Ge", "Ge", "Si", "Ge", "Ge", "Si", "Si", "Ge", "Si", "Ge", "Ge", "Si", "Ge", "Si", "Ge", "Si", "Si", "Zn", "Si", "Si", "Nb", "Nb", "Nb", "Zn", "Zn", "Zn", "Zn", "Zn", "Zn", "Zn", "Zn", "Zn", "Zn", "Zn", "Zn", "Nb", "Nb", "Nb", "Zn", "Zn", "Zn", "Zn", "Zn", "Zn", "Zn", "Zn", "Zn", "Nb", "Nb", "Nb", "Zn", "Zn", "Zn", "Zn", "Zn", "Zn", "Zn", "Zn", "Zn", "Nb", "Nb", "Nb", "Zn", "Zn", "Zn", "Zn", "Zn", "Zn"], "cartesian_positions_angstrom": [[1.004, 3.495, -18.635], [-4.179, 9.968, -18.607], [-1.658, 2.564, -18.597], [-5.517, 5.376, -18.578], [-0.314, 7.154, -18.574], [-2.916, 6.265, -18.559], [0.292, 1.256, -17.308], [1.715, 5.729, -17.299], [-4.83, 7.741, -17.239], [-0.994, 4.792, -17.228], [-3.585, 3.927, -17.155], [-2.24, 8.605, -17.156], [-2.93, 6.276, -15.936], [-4.246, 9.975, -15.926], [-1.595, 2.56, -15.912], [1.005, 3.485, -15.827], [-5.687, 5.634, -15.793], [-0.152, 6.903, -15.793], [-4.874, 3.497, -14.974], [0.194, 5.144, -13.903], [-5.982, 7.338, -13.88], [-7.784, 5.59, -13.812], [1.919, 6.955, -13.794], [-4.089, 5.704, -13.747], [-1.808, 6.751, -13.673], [-1.976, 2.794, -11.834], [-3.932, 4.203, -11.811], [-3.884, 9.686, -11.812], [-1.932, 8.288, -11.79], [-5.861, 8.309, -11.768], [0.015, 4.145, -11.732], [-1.955, 1.406, -9.852], [-3.913, 11.082, -9.847], [-3.913, 5.544, -9.809], [-5.868, 6.92, -9.809], [0.007, 5.561, -9.807], [-1.951, 6.938, -9.794], [-1.948, 2.764, -7.862], [-3.922, 9.717, -7.86], [-5.878, 8.319, -7.852], [0.005, 4.165, -7.85], [-3.905, 4.153, -7.85], [-1.962, 8.331, -7.842], [-3.917, 5.542, -5.886], [-7.84, 5.545, -5.886], [0.002, 5.547, -5.883], [-1.959, 6.934, -5.886], [-5.876, 6.932, -5.887], [1.965, 6.934, -5.888], [-1.96, 8.317, -3.921], [-5.881, 8.317, -3.921], [-1.96, 2.772, -3.921], [-3.921, 4.158, -3.921], [-3.921, 9.703, -3.921], [0.0, 4.158, -3.921], [-3.921, 5.545, -1.96], [0.0, 0.0, -1.96], [0.0, 5.545, -1.96], [-1.96, 6.931, -1.96], [-5.881, 6.931, -1.96], [1.96, 6.931, -1.96], [-1.96, 8.317, 0.0], [-5.881, 8.317, 0.0], [-1.96, 2.772, 0.0], [-3.921, 4.158, 0.0], [-3.921, 9.703, 0.0], [0.0, 4.158, 0.0], [-3.921, 5.545, 1.96], [-7.841, 5.545, 1.96], [0.0, 5.545, 1.96], [-1.96, 6.931, 1.96], [-5.881, 6.931, 1.96], [1.96, 6.931, 1.96], [-1.96, 8.317, 3.921], [1.96, 2.772, 3.921], [-1.96, 2.772, 3.921], [-3.921, 4.158, 3.921], [-3.921, 9.703, 3.921], [0.0, 4.158, 3.921], [-3.922, 5.545, 5.876], [-7.859, 5.524, 5.924], [0.008, 5.552, 5.875], [-1.965, 6.93, 5.871], [-5.895, 6.92, 5.884], [1.972, 6.934, 5.899], [-1.996, 8.363, 7.79], [-3.904, 4.13, 7.806], [0.016, 4.179, 7.846], [-1.936, 2.787, 7.87], [-5.902, 8.284, 7.869], [-3.961, 9.697, 7.921], [0.001, 5.727, 9.685], [-5.871, 6.724, 9.699], [-2.023, 7.028, 9.753], [-3.838, 5.405, 9.844], [-1.85, 1.605, 9.964], [3.763, 5.328, 10.08], [-0.902, 4.738, 11.686], [-2.051, 8.546, 11.688], [-3.697, 3.899, 11.693], [1.531, 5.539, 11.778], [-4.936, 7.606, 11.8], [0.578, 1.211, 11.946], [-4.079, 9.892, 12.744], [-1.585, 2.505, 12.768], [-2.884, 6.247, 12.899], [-0.262, 7.113, 13.026], [1.09, 3.418, 13.073], [-5.444, 5.333, 13.079], [1.718, 5.724, 14.379], [-3.503, 3.904, 14.402], [-2.189, 8.535, 14.403], [-0.898, 4.807, 14.419], [-4.82, 7.616, 14.462], [0.355, 1.112, 14.494], [-1.568, 2.514, 15.694], [-4.166, 9.894, 15.704], [-2.855, 6.21, 15.719], [-0.247, 7.128, 15.771], [-5.468, 5.281, 15.809], [1.046, 3.434, 15.829], [1.727, 5.751, 17.124], [-3.505, 3.896, 17.129], [-4.816, 7.595, 17.149], [-0.911, 4.823, 17.139], [-2.213, 8.509, 17.132], [0.4, 1.115, 17.157], [-0.249, 7.128, 18.496], [-5.477, 5.277, 18.524], [1.056, 3.433, 18.531], [-2.867, 6.206, 18.485], [-4.174, 9.897, 18.487], [-1.558, 2.508, 18.477], [-0.906, 4.816, 19.866], [-2.217, 8.516, 19.87], [0.4, 1.12, 19.88], [-3.512, 3.896, 19.866], [-4.82, 7.59, 19.884], [1.721, 5.742, 19.872], [-2.868, 6.208, 21.233], [-4.171, 9.899, 21.251], [-1.553, 2.504, 21.227], [-5.478, 5.276, 21.254], [1.052, 3.434, 21.256], [-0.253, 7.128, 21.216], [-3.508, 3.887, 22.586], [-4.845, 7.592, 22.633], [1.724, 5.75, 22.603], [-2.22, 8.506, 22.608], [0.428, 1.118, 22.635], [-0.912, 4.827, 22.59]]}, "structure_relaxed_in_r2scan": {"lattice_angstrom": [[3.921, 5.545, 0.0], [-7.841, 5.545, 0.0], [-1.242, 3.652, 42.569]], "species": ["Zn", "Nb", "Nb", "Zn", "Zn", "Nb", "Zn", "Zn", "Zn", "Zn", "Zn", "Zn", "Zn", "Zn", "Zn", "Nb", "Nb", "Nb", "Si", "Si", "Si", "Ge", "Ge", "Si", "Ge", "Si", "Ge", "Ge", "Si", "Si", "Ge", "Ge", "Si", "Si", "Ge", "Si", "Ge", "Si", "Ge", "Si", "Ge", "Ge", "Si", "Si", "Si", "Si", "Ge", "Ge", "Ge", "Si", "Si", "Si", "Ge", "Ge", "Ge", "Si", "Si", "Si", "Ge", "Ge", "Ge", "Si", "Si", "Si", "Ge", "Ge", "Ge", "Si", "Si", "Si", "Ge", "Ge", "Ge", "Si", "Si", "Si", "Ge", "Ge", "Ge", "Si", "Si", "Si", "Ge", "Ge", "Ge", "Si", "Ge", "Ge", "Si", "Si", "Ge", "Si", "Ge", "Ge", "Si", "Ge", "Si", "Ge", "Si", "Si", "Zn", "Si", "Si", "Nb", "Nb", "Nb", "Zn", "Zn", "Zn", "Zn", "Zn", "Zn", "Zn", "Zn", "Zn", "Zn", "Zn", "Zn", "Nb", "Nb", "Nb", "Zn", "Zn", "Zn", "Zn", "Zn", "Zn", "Zn", "Zn", "Zn", "Nb", "Nb", "Nb", "Zn", "Zn", "Zn", "Zn", "Zn", "Zn", "Zn", "Zn", "Zn", "Nb", "Nb", "Nb", "Zn", "Zn", "Zn", "Zn", "Zn", "Zn"], "cartesian_positions_angstrom": [[0.995, 3.479, -18.626], [-4.179, 9.96, -18.587], [-1.677, 2.553, -18.587], [-5.521, 5.368, -18.575], [-0.33, 7.143, -18.57], [-2.923, 6.256, -18.536], [0.283, 1.246, -17.321], [1.676, 5.704, -17.311], [-4.844, 7.727, -17.251], [-0.997, 4.787, -17.233], [-3.607, 3.919, -17.162], [-2.251, 8.597, -17.145], [-2.937, 6.259, -15.907], [-4.259, 9.977, -15.922], [-1.62, 2.558, -15.931], [0.998, 3.437, -15.826], [-5.698, 5.65, -15.776], [-0.166, 6.887, -15.759], [-4.871, 3.508, -14.931], [0.346, 5.133, -13.909], [-6.049, 7.332, -13.842], [-7.802, 5.551, -13.793], [1.978, 7.018, -13.787], [-4.11, 5.701, -13.718], [-1.785, 6.76, -13.653], [-1.971, 2.816, -11.804], [-3.937, 4.209, -11.779], [-3.888, 9.682, -11.781], [-1.933, 8.285, -11.758], [-5.86, 8.317, -11.725], [0.007, 4.175, -11.721], [-1.95, 1.41, -9.837], [-3.912, 11.082, -9.822], [-3.915, 5.548, -9.785], [-5.871, 6.92, -9.785], [0.01, 5.57, -9.782], [-1.952, 6.936, -9.778], [-1.948, 2.766, -7.854], [-3.923, 9.718, -7.846], [-5.878, 8.319, -7.838], [0.007, 4.165, -7.839], [-3.909, 4.152, -7.838], [-1.963, 8.329, -7.832], [-3.918, 5.543, -5.88], [-7.841, 5.545, -5.88], [0.003, 5.545, -5.879], [-1.958, 6.934, -5.88], [-5.878, 6.933, -5.881], [1.965, 6.936, -5.885], [-1.96, 8.317, -3.921], [-5.881, 8.317, -3.921], [-1.96, 2.772, -3.921], [-3.921, 4.158, -3.921], [-3.921, 9.703, -3.921], [0.0, 4.158, -3.921], [-3.921, 5.545, -1.96], [0.0, 0.0, -1.96], [0.0, 5.545, -1.96], [-1.96, 6.931, -1.96], [-5.881, 6.931, -1.96], [1.96, 6.931, -1.96], [-1.96, 8.317, 0.0], [-5.881, 8.317, 0.0], [-1.96, 2.772, 0.0], [-3.921, 4.158, 0.0], [-3.921, 9.703, 0.0], [0.0, 4.158, 0.0], [-3.921, 5.545, 1.96], [-7.841, 5.545, 1.96], [0.0, 5.545, 1.96], [-1.96, 6.931, 1.96], [-5.881, 6.931, 1.96], [1.96, 6.931, 1.96], [-1.96, 8.317, 3.921], [1.96, 2.772, 3.921], [-1.96, 2.772, 3.921], [-3.921, 4.158, 3.921], [-3.921, 9.703, 3.921], [0.0, 4.158, 3.921], [-3.925, 5.542, 5.866], [-7.852, 5.53, 5.916], [0.014, 5.543, 5.872], [-1.959, 6.918, 5.864], [-5.891, 6.925, 5.874], [1.975, 6.93, 5.894], [-1.995, 8.352, 7.771], [-3.898, 4.104, 7.773], [0.01, 4.176, 7.837], [-1.93, 2.767, 7.86], [-5.892, 8.3, 7.835], [-3.945, 9.711, 7.921], [0.012, 5.749, 9.656], [-5.853, 6.744, 9.673], [-2.041, 7.008, 9.739], [-3.85, 5.385, 9.78], [-1.794, 1.602, 9.975], [3.777, 5.29, 10.102], [-0.854, 4.754, 11.665], [-2.055, 8.57, 11.656], [-3.696, 3.905, 11.651], [1.536, 5.579, 11.794], [-4.969, 7.63, 11.757], [0.59, 1.248, 11.937], [-4.083, 9.904, 12.741], [-1.57, 2.539, 12.747], [-2.876, 6.262, 12.843], [-0.262, 7.138, 13.011], [1.102, 3.441, 13.075], [-5.442, 5.352, 13.028], [1.718, 5.755, 14.391], [-3.491, 3.926, 14.389], [-2.21, 8.53, 14.391], [-0.921, 4.826, 14.426], [-4.782, 7.619, 14.467], [0.335, 1.113, 14.496], [-1.569, 2.522, 15.711], [-4.17, 9.911, 15.724], [-2.853, 6.217, 15.729], [-0.248, 7.155, 15.735], [-5.476, 5.288, 15.754], [1.052, 3.439, 15.776], [1.711, 5.758, 17.127], [-3.513, 3.906, 17.121], [-4.83, 7.596, 17.145], [-0.896, 4.838, 17.131], [-2.212, 8.526, 17.124], [0.403, 1.124, 17.144], [-0.248, 7.139, 18.481], [-5.475, 5.288, 18.497], [1.054, 3.443, 18.506], [-2.86, 6.212, 18.481], [-4.173, 9.908, 18.492], [-1.557, 2.522, 18.482], [-0.903, 4.825, 19.864], [-2.215, 8.521, 19.866], [0.403, 1.132, 19.877], [-3.519, 3.903, 19.86], [-4.82, 7.596, 19.879], [1.72, 5.756, 19.87], [-2.868, 6.215, 21.23], [-4.169, 9.906, 21.249], [-1.551, 2.512, 21.23], [-5.48, 5.282, 21.231], [1.064, 3.445, 21.235], [-0.25, 7.136, 21.215], [-3.508, 3.896, 22.58], [-4.84, 7.597, 22.619], [1.728, 5.759, 22.592], [-2.22, 8.514, 22.595], [0.423, 1.128, 22.619], [-0.91, 4.83, 22.58]]}}, {"contact_face": "(100)", "contact_strains_percent": [6.6, 0.5], "area_angstrom2": 65.2, "formula": "Ge39Nb17Si39Zn43", "electron_barrier_eV": 0.42, "hole_barrier_eV": 0.61, "interface_energy_J_per_m2": 0.69, "rough_electron_barriers_at_the_semiconductors_upper_and_lower_faces_from_the_field_in_its_middle_eV": [0.37, 0.48], "k_mesh": [6, 2, 1], "largest_force_eV_per_angstrom": 0.109, "relaxation_settled": true, "thickest_mixed_layer_angstrom": 0.3, "contact_atoms": 60, "contact_atoms_over_3.6_angstrom_from_the_semiconductors": 40, "structure_from_the_learned_potential": {"lattice_angstrom": [[0.0, 5.545, 0.0], [-11.762, 0.0, 0.0], [2.841, 2.611, 39.014]], "species": ["Zn", "Zn", "Zn", "Zn", "Zn", "Zn", "Zn", "Zn", "Zn", "Zn", "Zn", "Zn", "Nb", "Nb", "Nb", "Nb", "Si", "Zn", "Zn", "Si", "Si", "Ge", "Ge", "Ge", "Ge", "Si", "Ge", "Si", "Ge", "Si", "Si", "Si", "Ge", "Ge", "Si", "Ge", "Si", "Si", "Si", "Ge", "Ge", "Ge", "Si", "Si", "Si", "Ge", "Ge", "Ge", "Si", "Si", "Si", "Ge", "Ge", "Ge", "Si", "Si", "Si", "Ge", "Ge", "Ge", "Si", "Si", "Si", "Ge", "Ge", "Ge", "Si", "Si", "Si", "Ge", "Ge", "Ge", "Si", "Si", "Si", "Ge", "Ge", "Ge", "Ge", "Si", "Ge", "Ge", "Si", "Si", "Ge", "Si", "Si", "Ge", "Si", "Ge", "Nb", "Ge", "Ge", "Ge", "Si", "Zn", "Si", "Si", "Nb", "Nb", "Nb", "Nb", "Zn", "Zn", "Zn", "Zn", "Zn", "Zn", "Zn", "Zn", "Zn", "Zn", "Zn", "Zn", "Zn", "Zn", "Zn", "Zn", "Nb", "Nb", "Nb", "Nb", "Zn", "Zn", "Zn", "Zn", "Zn", "Zn", "Zn", "Zn", "Zn", "Zn", "Zn", "Zn", "Nb", "Nb", "Nb", "Nb"], "cartesian_positions_angstrom": [[-4.777, 1.953, -15.811], [-10.67, 4.86, -15.802], [-10.666, 2.064, -15.8], [-1.907, 1.997, -15.779], [-4.769, 4.755, -15.782], [-7.791, 4.816, -15.759], [-7.795, 2.022, -15.754], [-1.917, 4.798, -15.754], [-6.342, 3.346, -14.089], [-0.474, 3.47, -14.093], [-9.172, 0.749, -13.873], [-3.272, 0.533, -13.854], [-6.186, 0.585, -13.843], [-0.304, 0.708, -13.834], [-9.346, 3.532, -13.782], [-3.444, 3.263, -13.774], [-1.735, 2.086, -12.115], [-7.727, 2.089, -12.11], [-1.87, 4.725, -12.103], [-10.738, 2.153, -12.057], [-5.113, 2.094, -12.041], [-7.698, 4.756, -12.031], [-4.79, 4.689, -11.969], [-11.033, 4.674, -11.918], [-1.928, 1.261, -9.859], [-7.83, 0.151, -9.845], [-9.891, 1.446, -9.826], [-3.99, 5.506, -9.819], [-5.815, 1.526, -9.74], [-11.694, 5.414, -9.712], [-1.966, 2.698, -7.891], [-9.772, 2.795, -7.852], [-7.846, 4.237, -7.887], [-3.891, 4.139, -7.848], [-5.888, 2.858, -7.805], [-0.006, 4.069, -7.78], [0.0, -0.001, -5.88], [-7.841, 0.009, -5.882], [-3.913, -0.002, -5.89], [-1.961, 1.379, -5.882], [-9.79, 1.39, -5.892], [-5.879, 1.393, -5.888], [-9.802, 2.772, -3.921], [-5.881, 2.772, -3.921], [-1.96, 2.772, -3.921], [0.0, 4.158, -3.921], [-7.841, 4.158, -3.921], [-3.921, 4.158, -3.921], [-7.841, 0.0, -1.96], [-3.921, 0.0, -1.96], [0.0, 0.0, -1.96], [-9.802, 1.386, -1.96], [-5.881, 1.386, -1.96], [-1.96, 1.386, -1.96], [-5.881, 2.772, 0.0], [-1.96, 2.772, 0.0], [-9.802, 2.772, 0.0], [-7.841, 4.158, 0.0], [-3.921, 4.158, 0.0], [0.0, 4.158, 0.0], [-3.921, 0.0, 1.96], [0.0, 0.0, 1.96], [-7.841, 0.0, 1.96], [-5.881, 1.386, 1.96], [-1.96, 1.386, 1.96], [-9.802, 1.386, 1.96], [-1.96, 2.772, 3.921], [-9.802, 2.772, 3.921], [-5.881, 2.772, 3.921], [-3.921, 4.158, 3.921], [0.0, 4.158, 3.921], [-7.841, 4.158, 3.921], [-0.013, -0.002, 5.88], [-7.845, 0.02, 5.872], [-3.913, -0.007, 5.896], [-1.968, 1.387, 5.894], [-9.803, 1.386, 5.885], [-5.877, 1.391, 5.885], [-0.016, 4.084, 7.793], [-5.887, 2.837, 7.809], [-3.904, 4.137, 7.861], [-7.856, 4.197, 7.839], [-9.798, 2.787, 7.839], [-1.971, 2.699, 7.917], [-5.856, 1.497, 9.742], [-11.675, 5.399, 9.753], [-7.83, 5.596, 9.813], [-9.86, 1.433, 9.804], [-4.002, 5.493, 9.843], [-1.93, 1.232, 9.873], [-7.906, 1.796, 11.838], [-11.12, 4.516, 11.933], [-7.654, 4.475, 11.949], [-4.763, 4.622, 11.972], [-5.25, 2.084, 12.052], [-1.962, 4.59, 12.127], [-10.71, 1.928, 12.111], [-1.877, 1.921, 12.179], [-6.284, 0.458, 13.782], [-3.544, 3.116, 13.797], [-9.414, 3.312, 13.8], [-0.417, 0.559, 13.85], [-3.373, 0.389, 13.89], [-9.264, 0.521, 13.897], [-6.491, 3.2, 14.054], [-0.567, 3.309, 14.076], [-7.864, 4.655, 15.746], [-2.012, 4.635, 15.758], [-4.906, 4.6, 15.762], [-7.88, 1.855, 15.775], [-10.756, 4.689, 15.783], [-2.005, 1.841, 15.792], [-10.762, 1.893, 15.807], [-4.9, 1.806, 15.804], [-3.448, 0.457, 17.641], [-0.507, 3.252, 17.617], [-9.32, 0.489, 17.641], [-6.387, 3.245, 17.609], [-3.446, 3.234, 17.641], [-0.517, 0.475, 17.632], [-9.312, 3.268, 17.64], [-6.394, 0.467, 17.63], [-4.912, 4.634, 19.507], [-1.977, 1.854, 19.512], [-10.795, 4.638, 19.499], [-7.854, 1.875, 19.51], [-1.984, 4.622, 19.513], [-10.793, 1.863, 19.5], [-7.852, 4.643, 19.514], [-4.918, 1.859, 19.504], [-3.448, 0.463, 21.408], [-0.501, 3.227, 21.365], [-9.331, 0.488, 21.399], [-6.382, 3.267, 21.373], [-3.458, 3.232, 21.393], [-0.497, 0.458, 21.368], [-9.339, 3.259, 21.384], [-6.379, 0.496, 21.376]]}, "structure_relaxed_in_r2scan": {"lattice_angstrom": [[0.0, 5.545, 0.0], [-11.762, 0.0, 0.0], [2.88, 2.609, 39.094]], "species": ["Zn", "Zn", "Zn", "Zn", "Zn", "Zn", "Zn", "Zn", "Zn", "Zn", "Zn", "Zn", "Nb", "Nb", "Nb", "Nb", "Si", "Zn", "Zn", "Si", "Si", "Ge", "Ge", "Ge", "Ge", "Si", "Ge", "Si", "Ge", "Si", "Si", "Si", "Ge", "Ge", "Si", "Ge", "Si", "Si", "Si", "Ge", "Ge", "Ge", "Si", "Si", "Si", "Ge", "Ge", "Ge", "Si", "Si", "Si", "Ge", "Ge", "Ge", "Si", "Si", "Si", "Ge", "Ge", "Ge", "Si", "Si", "Si", "Ge", "Ge", "Ge", "Si", "Si", "Si", "Ge", "Ge", "Ge", "Si", "Si", "Si", "Ge", "Ge", "Ge", "Ge", "Si", "Ge", "Ge", "Si", "Si", "Ge", "Si", "Si", "Ge", "Si", "Ge", "Nb", "Ge", "Ge", "Ge", "Si", "Zn", "Si", "Si", "Nb", "Nb", "Nb", "Nb", "Zn", "Zn", "Zn", "Zn", "Zn", "Zn", "Zn", "Zn", "Zn", "Zn", "Zn", "Zn", "Zn", "Zn", "Zn", "Zn", "Nb", "Nb", "Nb", "Nb", "Zn", "Zn", "Zn", "Zn", "Zn", "Zn", "Zn", "Zn", "Zn", "Zn", "Zn", "Zn", "Nb", "Nb", "Nb", "Nb"], "cartesian_positions_angstrom": [[-4.832, 1.95, -15.82], [-10.721, 4.872, -15.809], [-10.717, 2.056, -15.816], [-1.964, 1.988, -15.805], [-4.825, 4.769, -15.792], [-7.844, 4.831, -15.793], [-7.851, 2.024, -15.789], [-1.971, 4.804, -15.779], [-6.362, 3.35, -14.168], [-0.492, 3.472, -14.167], [-9.235, 0.757, -13.909], [-3.347, 0.534, -13.89], [-6.27, 0.581, -13.818], [-0.378, 0.73, -13.796], [-9.385, 3.555, -13.782], [-3.479, 3.25, -13.775], [-1.717, 2.147, -12.065], [-7.774, 2.115, -12.181], [-1.918, 4.714, -12.177], [-10.768, 2.164, -12.021], [-5.19, 2.128, -12.008], [-7.683, 4.713, -11.981], [-4.863, 4.657, -11.931], [-11.106, 4.657, -11.901], [-1.909, 1.242, -9.846], [-7.802, 0.164, -9.82], [-9.866, 1.492, -9.803], [-3.978, 5.46, -9.784], [-5.751, 1.488, -9.711], [-11.628, 5.457, -9.679], [-1.941, 2.669, -7.866], [-9.753, 2.83, -7.833], [-7.824, 4.26, -7.865], [-3.861, 4.104, -7.829], [-5.874, 2.854, -7.798], [-0.002, 4.078, -7.78], [0.012, -0.004, -5.877], [-7.828, 0.019, -5.866], [-3.9, -0.008, -5.892], [-1.949, 1.366, -5.866], [-9.778, 1.396, -5.895], [-5.87, 1.395, -5.885], [-9.802, 2.772, -3.921], [-5.881, 2.772, -3.921], [-1.96, 2.772, -3.921], [0.0, 4.158, -3.921], [-7.841, 4.158, -3.921], [-3.921, 4.158, -3.921], [-7.841, 0.0, -1.96], [-3.921, 0.0, -1.96], [0.0, 0.0, -1.96], [-9.802, 1.386, -1.96], [-5.881, 1.386, -1.96], [-1.96, 1.386, -1.96], [-5.881, 2.772, 0.0], [-1.96, 2.772, 0.0], [-9.802, 2.772, 0.0], [-7.841, 4.158, 0.0], [-3.921, 4.158, 0.0], [0.0, 4.158, 0.0], [-3.921, 0.0, 1.96], [0.0, 0.0, 1.96], [-7.841, 0.0, 1.96], [-5.881, 1.386, 1.96], [-1.96, 1.386, 1.96], [-9.802, 1.386, 1.96], [-1.96, 2.772, 3.921], [-9.802, 2.772, 3.921], [-5.881, 2.772, 3.921], [-3.921, 4.158, 3.921], [0.0, 4.158, 3.921], [-7.841, 4.158, 3.921], [-0.0, -0.003, 5.874], [-7.833, 0.024, 5.858], [-3.901, -0.014, 5.897], [-1.956, 1.377, 5.877], [-9.792, 1.385, 5.878], [-5.868, 1.388, 5.881], [-0.003, 4.091, 7.78], [-5.883, 2.835, 7.8], [-3.884, 4.113, 7.85], [-7.844, 4.213, 7.821], [-9.78, 2.802, 7.816], [-1.943, 2.688, 7.881], [-5.814, 1.477, 9.724], [-11.614, 5.424, 9.718], [-7.798, 5.588, 9.794], [-9.841, 1.473, 9.795], [-3.974, 5.478, 9.809], [-1.903, 1.222, 9.833], [-7.904, 1.789, 11.836], [-11.185, 4.486, 11.906], [-7.707, 4.469, 11.928], [-4.763, 4.617, 11.929], [-5.257, 2.108, 12.031], [-1.991, 4.595, 12.171], [-10.757, 1.969, 12.063], [-1.81, 1.984, 12.101], [-6.316, 0.433, 13.744], [-3.521, 3.114, 13.783], [-9.435, 3.344, 13.775], [-0.453, 0.573, 13.801], [-3.398, 0.398, 13.923], [-9.289, 0.545, 13.887], [-6.499, 3.178, 14.046], [-0.574, 3.312, 14.158], [-7.883, 4.659, 15.743], [-2.038, 4.647, 15.774], [-4.929, 4.592, 15.748], [-7.884, 1.858, 15.769], [-10.776, 4.71, 15.783], [-2.023, 1.833, 15.804], [-10.781, 1.88, 15.795], [-4.907, 1.801, 15.782], [-3.474, 0.463, 17.666], [-0.519, 3.251, 17.636], [-9.337, 0.484, 17.662], [-6.394, 3.25, 17.635], [-3.468, 3.238, 17.651], [-0.525, 0.478, 17.652], [-9.33, 3.251, 17.635], [-6.419, 0.48, 17.628], [-4.935, 4.636, 19.529], [-1.992, 1.859, 19.535], [-10.808, 4.635, 19.526], [-7.875, 1.871, 19.537], [-2.001, 4.624, 19.539], [-10.809, 1.868, 19.53], [-7.862, 4.639, 19.533], [-4.936, 1.857, 19.531], [-3.456, 0.469, 21.436], [-0.52, 3.233, 21.4], [-9.338, 0.486, 21.436], [-6.4, 3.263, 21.402], [-3.469, 3.239, 21.432], [-0.516, 0.466, 21.416], [-9.351, 3.26, 21.426], [-6.395, 0.487, 21.42]]}}, {"contact_face": "(100)", "contact_strains_percent": [0.5, -5.3], "area_angstrom2": 87.0, "formula": "Ge53Nb24Si53Zn59", "electron_barrier_eV": 0.68, "hole_barrier_eV": 0.35, "interface_energy_J_per_m2": 0.87, "rough_electron_barriers_at_the_semiconductors_upper_and_lower_faces_from_the_field_in_its_middle_eV": [0.61, 0.76], "k_mesh": [4, 2, 1], "largest_force_eV_per_angstrom": 0.117, "relaxation_settled": true, "thickest_mixed_layer_angstrom": 2.1, "contact_atoms": 83, "contact_atoms_over_3.6_angstrom_from_the_semiconductors": 52, "structure_from_the_learned_potential": {"lattice_angstrom": [[7.841, 0.0, 0.0], [0.0, 11.089, 0.0], [-1.978, -2.288, 39.98]], "species": ["Zn", "Zn", "Zn", "Zn", "Zn", "Zn", "Zn", "Zn", "Zn", "Zn", "Zn", "Zn", "Zn", "Nb", "Nb", "Zn", "Zn", "Nb", "Nb", "Si", "Zn", "Zn", "Nb", "Nb", "Si", "Zn", "Si", "Ge", "Ge", "Ge", "Ge", "Si", "Ge", "Si", "Si", "Ge", "Ge", "Ge", "Si", "Si", "Si", "Si", "Ge", "Ge", "Ge", "Ge", "Si", "Si", "Si", "Si", "Si", "Si", "Ge", "Ge", "Ge", "Ge", "Si", "Si", "Si", "Si", "Ge", "Ge", "Ge", "Ge", "Si", "Si", "Si", "Si", "Ge", "Ge", "Ge", "Ge", "Si", "Si", "Si", "Si", "Ge", "Ge", "Ge", "Ge", "Si", "Si", "Si", "Si", "Ge", "Ge", "Ge", "Ge", "Si", "Si", "Si", "Si", "Ge", "Ge", "Ge", "Ge", "Si", "Si", "Si", "Si", "Ge", "Ge", "Ge", "Ge", "Ge", "Ge", "Si", "Si", "Si", "Si", "Ge", "Ge", "Si", "Si", "Ge", "Ge", "Ge", "Ge", "Si", "Si", "Ge", "Ge", "Ge", "Si", "Si", "Ge", "Si", "Si", "Si", "Nb", "Nb", "Ge", "Nb", "Nb", "Zn", "Zn", "Zn", "Nb", "Nb", "Zn", "Zn", "Zn", "Zn", "Zn", "Zn", "Zn", "Zn", "Zn", "Zn", "Zn", "Zn", "Zn", "Zn", "Nb", "Nb", "Nb", "Nb", "Nb", "Nb", "Zn", "Zn", "Zn", "Zn", "Zn", "Zn", "Zn", "Zn", "Zn", "Zn", "Zn", "Zn", "Zn", "Zn", "Zn", "Zn", "Zn", "Zn", "Nb", "Nb", "Nb", "Nb", "Nb", "Nb", "Zn", "Zn", "Zn", "Zn", "Zn", "Zn"], "cartesian_positions_angstrom": [[1.969, 5.614, -16.16], [3.955, 7.478, -16.136], [7.826, 7.478, -16.135], [5.89, 5.559, -16.035], [5.889, 9.305, -16.027], [1.969, 9.379, -16.05], [3.942, 3.697, -15.976], [0.001, 3.696, -15.976], [1.97, 1.834, -15.925], [3.94, 0.095, -15.918], [0.001, 0.096, -15.917], [5.89, 1.948, -15.898], [1.97, 3.777, -14.218], [0.136, 5.682, -14.157], [3.798, 5.682, -14.158], [5.891, 11.139, -14.081], [5.891, 7.285, -14.078], [3.945, 9.181, -14.016], [-0.008, 9.181, -14.017], [1.967, 7.531, -14.175], [5.89, 3.955, -13.831], [1.968, 11.079, -13.818], [3.92, 1.952, -13.69], [0.016, 1.952, -13.688], [5.886, 8.775, -12.153], [1.973, 6.4, -12.112], [5.892, 1.924, -12.014], [3.769, 4.235, -11.973], [4.023, 10.747, -11.993], [0.163, 4.235, -11.972], [7.755, 10.74, -11.988], [1.968, 2.372, -11.884], [5.887, 7.034, -10.111], [3.976, 5.475, -9.868], [7.796, 5.477, -9.868], [1.968, 6.814, -9.792], [1.968, 1.473, -9.663], [5.888, 1.453, -9.65], [3.914, 0.11, -9.668], [0.021, 0.11, -9.665], [5.885, 8.247, -7.978], [1.965, 8.263, -7.899], [3.966, 4.207, -7.818], [7.806, 4.207, -7.82], [7.844, 9.634, -7.87], [3.929, 9.634, -7.872], [1.965, 2.888, -7.781], [5.885, 2.821, -7.738], [0.011, -0.031, -5.906], [-0.005, 5.577, -5.868], [3.915, -0.032, -5.907], [3.931, 5.578, -5.868], [5.885, 6.963, -5.916], [5.885, 1.35, -5.86], [1.964, 6.943, -5.885], [1.964, 1.39, -5.891], [1.96, 2.772, -3.921], [1.96, 8.317, -3.921], [5.881, 2.772, -3.921], [5.881, 8.317, -3.921], [0.0, 9.703, -3.921], [0.0, 4.158, -3.921], [3.921, 9.703, -3.921], [3.921, 4.158, -3.921], [3.921, 5.545, -1.96], [3.921, 0.0, -1.96], [0.0, 5.545, -1.96], [0.0, 0.0, -1.96], [1.96, 1.386, -1.96], [1.96, 6.931, -1.96], [5.881, 1.386, -1.96], [5.881, 6.931, -1.96], [5.881, 8.317, 0.0], [5.881, 2.772, 0.0], [1.96, 8.317, 0.0], [1.96, 2.772, 0.0], [3.921, 4.158, 0.0], [3.921, 9.703, 0.0], [0.0, 4.158, 0.0], [0.0, 9.703, 0.0], [0.0, 0.0, 1.96], [0.0, 5.545, 1.96], [3.921, 0.0, 1.96], [3.921, 5.545, 1.96], [5.881, 6.931, 1.96], [5.881, 1.386, 1.96], [1.96, 6.931, 1.96], [1.96, 1.386, 1.96], [1.96, 2.772, 3.921], [1.96, 8.317, 3.921], [5.881, 2.772, 3.921], [5.881, 8.317, 3.921], [0.0, 9.703, 3.921], [0.0, 4.158, 3.921], [3.921, 9.703, 3.921], [3.921, 4.158, 3.921], [3.916, 5.528, 5.89], [3.917, 0.022, 5.883], [-0.005, 5.525, 5.918], [-0.003, -0.004, 5.879], [1.947, 1.421, 5.911], [1.959, 6.894, 5.858], [5.891, 1.42, 5.911], [5.876, 6.894, 5.857], [-0.005, 9.565, 7.743], [3.915, 9.607, 7.759], [5.897, 2.883, 7.858], [1.933, 2.884, 7.859], [5.856, 8.219, 7.836], [1.974, 8.218, 7.837], [3.916, 4.238, 7.921], [-0.005, 4.3, 8.007], [-0.011, 11.035, 9.572], [3.909, 11.086, 9.605], [1.928, 1.32, 9.63], [5.894, 1.319, 9.63], [5.803, 6.999, 9.93], [2.034, 6.998, 9.932], [3.919, 5.447, 10.032], [-0.002, 5.625, 10.196], [-0.005, 10.097, 11.739], [3.911, 3.55, 11.8], [3.909, 10.552, 11.907], [1.938, 1.792, 11.962], [5.882, 1.79, 11.962], [-0.011, 3.675, 11.985], [5.958, 8.395, 11.987], [1.871, 8.393, 11.987], [-0.009, 6.808, 12.433], [5.918, 10.678, 13.65], [1.905, 10.679, 13.653], [3.911, 5.279, 13.784], [2.042, 3.398, 13.914], [5.78, 3.399, 13.914], [3.912, 8.782, 13.935], [-0.008, 1.501, 13.969], [3.913, 1.436, 14.011], [1.95, 6.977, 14.122], [5.873, 6.977, 14.122], [-0.008, 5.098, 14.166], [-0.008, 8.83, 14.256], [3.911, 10.699, 15.88], [5.86, 1.437, 15.889], [1.964, 1.437, 15.889], [-0.012, 10.77, 15.931], [1.966, 8.942, 15.97], [5.86, 8.941, 15.97], [-0.01, 3.255, 15.975], [3.911, 3.299, 16.002], [1.94, 5.123, 16.06], [5.884, 5.122, 16.06], [3.911, 7.051, 16.069], [-0.01, 7.006, 16.101], [1.951, 3.274, 17.98], [1.954, 10.732, 17.979], [1.956, 7.033, 17.978], [5.869, 3.274, 17.979], [5.866, 10.732, 17.98], [5.864, 7.033, 17.978], [3.911, 5.149, 17.998], [3.911, 1.449, 17.924], [3.911, 8.898, 17.964], [-0.009, 5.143, 18.014], [-0.01, 1.455, 17.942], [-0.01, 8.895, 17.96], [1.953, 5.164, 19.968], [1.952, 1.451, 19.98], [1.954, 8.881, 19.965], [5.874, 5.164, 19.968], [5.874, 1.452, 19.98], [5.872, 8.881, 19.966], [3.911, 3.299, 19.968], [3.911, 10.711, 19.982], [3.911, 7.032, 19.969], [-0.01, 3.3, 19.975], [-0.009, 10.712, 19.978], [-0.01, 7.032, 19.966], [1.965, 3.286, 21.958], [1.951, 10.697, 21.981], [1.955, 7.063, 21.957], [5.855, 3.286, 21.958], [5.87, 10.697, 21.981], [5.865, 7.062, 21.957], [3.911, 5.175, 21.925], [3.911, 1.434, 22.004], [3.911, 8.887, 22.038], [-0.009, 5.184, 21.916], [-0.009, 1.435, 21.995], [-0.01, 8.885, 21.999]]}, "structure_relaxed_in_r2scan": {"lattice_angstrom": [[7.841, 0.0, 0.0], [0.0, 11.089, 0.0], [-1.977, -2.23, 39.846]], "species": ["Zn", "Zn", "Zn", "Zn", "Zn", "Zn", "Zn", "Zn", "Zn", "Zn", "Zn", "Zn", "Zn", "Nb", "Nb", "Zn", "Zn", "Nb", "Nb", "Si", "Zn", "Zn", "Nb", "Nb", "Si", "Zn", "Si", "Ge", "Ge", "Ge", "Ge", "Si", "Ge", "Si", "Si", "Ge", "Ge", "Ge", "Si", "Si", "Si", "Si", "Ge", "Ge", "Ge", "Ge", "Si", "Si", "Si", "Si", "Si", "Si", "Ge", "Ge", "Ge", "Ge", "Si", "Si", "Si", "Si", "Ge", "Ge", "Ge", "Ge", "Si", "Si", "Si", "Si", "Ge", "Ge", "Ge", "Ge", "Si", "Si", "Si", "Si", "Ge", "Ge", "Ge", "Ge", "Si", "Si", "Si", "Si", "Ge", "Ge", "Ge", "Ge", "Si", "Si", "Si", "Si", "Ge", "Ge", "Ge", "Ge", "Si", "Si", "Si", "Si", "Ge", "Ge", "Ge", "Ge", "Ge", "Ge", "Si", "Si", "Si", "Si", "Ge", "Ge", "Si", "Si", "Ge", "Ge", "Ge", "Ge", "Si", "Si", "Ge", "Ge", "Ge", "Si", "Si", "Ge", "Si", "Si", "Si", "Nb", "Nb", "Ge", "Nb", "Nb", "Zn", "Zn", "Zn", "Nb", "Nb", "Zn", "Zn", "Zn", "Zn", "Zn", "Zn", "Zn", "Zn", "Zn", "Zn", "Zn", "Zn", "Zn", "Zn", "Nb", "Nb", "Nb", "Nb", "Nb", "Nb", "Zn", "Zn", "Zn", "Zn", "Zn", "Zn", "Zn", "Zn", "Zn", "Zn", "Zn", "Zn", "Zn", "Zn", "Zn", "Zn", "Zn", "Zn", "Nb", "Nb", "Nb", "Nb", "Nb", "Nb", "Zn", "Zn", "Zn", "Zn", "Zn", "Zn"], "cartesian_positions_angstrom": [[1.965, 5.524, -16.006], [3.941, 7.384, -16.023], [7.83, 7.384, -16.023], [5.886, 5.501, -15.904], [5.886, 9.208, -15.937], [1.965, 9.214, -15.962], [3.945, 3.659, -15.853], [-0.015, 3.659, -15.853], [1.965, 1.796, -15.843], [3.921, -0.019, -15.863], [0.009, -0.019, -15.863], [5.886, 1.86, -15.825], [1.964, 3.728, -14.09], [0.116, 5.654, -13.981], [3.814, 5.654, -13.982], [5.885, 11.013, -13.998], [5.885, 7.299, -14.013], [3.891, 9.106, -13.938], [0.038, 9.106, -13.938], [1.965, 7.382, -13.951], [5.885, 3.857, -13.779], [1.964, 11.029, -13.873], [3.946, 1.817, -13.649], [-0.017, 1.817, -13.65], [5.885, 8.696, -12.036], [1.964, 8.676, -11.836], [5.885, 1.916, -11.934], [3.676, 4.061, -11.937], [4.017, 10.569, -11.87], [0.252, 4.06, -11.936], [7.751, 10.569, -11.87], [1.964, 2.213, -11.836], [5.884, 7.032, -10.108], [3.907, 5.57, -9.971], [7.86, 5.569, -9.971], [1.963, 7.033, -10.009], [1.963, 1.388, -9.612], [5.884, 1.435, -9.589], [3.936, 0.058, -9.584], [-0.01, 0.058, -9.584], [5.883, 8.212, -7.937], [1.962, 8.205, -7.888], [3.925, 4.279, -7.89], [7.841, 4.278, -7.89], [7.843, 9.585, -7.811], [3.922, 9.586, -7.811], [1.962, 2.897, -7.804], [5.883, 2.916, -7.775], [-0.0, -0.013, -5.903], [0.004, 5.569, -5.871], [3.923, -0.013, -5.903], [3.919, 5.569, -5.871], [5.882, 6.931, -5.892], [5.882, 1.4, -5.894], [1.962, 6.933, -5.866], [1.962, 1.404, -5.9], [1.96, 2.772, -3.921], [1.96, 8.317, -3.921], [5.881, 2.772, -3.921], [5.881, 8.317, -3.921], [0.0, 9.703, -3.921], [0.0, 4.158, -3.921], [3.921, 9.703, -3.921], [3.921, 4.158, -3.921], [3.921, 5.545, -1.96], [3.921, 0.0, -1.96], [0.0, 5.545, -1.96], [0.0, 0.0, -1.96], [1.96, 1.386, -1.96], [1.96, 6.931, -1.96], [5.881, 1.386, -1.96], [5.881, 6.931, -1.96], [5.881, 8.317, 0.0], [5.881, 2.772, 0.0], [1.96, 8.317, 0.0], [1.96, 2.772, 0.0], [3.921, 4.158, 0.0], [3.921, 9.703, 0.0], [0.0, 4.158, 0.0], [0.0, 9.703, 0.0], [0.0, 0.0, 1.96], [0.0, 5.545, 1.96], [3.921, 0.0, 1.96], [3.921, 5.545, 1.96], [5.881, 6.931, 1.96], [5.881, 1.386, 1.96], [1.96, 6.931, 1.96], [1.96, 1.386, 1.96], [1.96, 2.772, 3.921], [1.96, 8.317, 3.921], [5.881, 2.772, 3.921], [5.881, 8.317, 3.921], [0.0, 9.703, 3.921], [0.0, 4.158, 3.921], [3.921, 9.703, 3.921], [3.921, 4.158, 3.921], [3.918, 5.532, 5.885], [3.918, 0.03, 5.877], [-0.002, 5.54, 5.904], [-0.002, -0.005, 5.887], [1.945, 1.427, 5.915], [1.961, 6.896, 5.847], [5.892, 1.427, 5.915], [5.875, 6.895, 5.846], [-0.004, 9.556, 7.752], [3.916, 9.611, 7.741], [5.899, 2.903, 7.852], [1.934, 2.903, 7.852], [5.849, 8.222, 7.82], [1.984, 8.222, 7.821], [3.916, 4.251, 7.923], [-0.004, 4.324, 7.995], [-0.006, 11.043, 9.565], [3.914, 11.11, 9.554], [1.921, 1.341, 9.623], [5.908, 1.341, 9.624], [5.791, 7.018, 9.922], [2.038, 7.018, 9.923], [3.914, 5.445, 10.051], [-0.006, 5.672, 10.178], [-0.008, 10.154, 11.767], [3.912, 3.519, 11.8], [3.912, 10.613, 11.877], [2.058, 1.701, 11.98], [5.766, 1.701, 11.981], [-0.009, 3.815, 12.034], [5.974, 8.413, 11.996], [1.849, 8.413, 11.996], [-0.009, 6.782, 12.438], [5.88, 10.642, 13.663], [1.943, 10.641, 13.663], [3.911, 5.214, 13.812], [1.991, 3.354, 13.9], [5.831, 3.354, 13.9], [3.911, 8.752, 13.994], [-0.01, 1.469, 13.951], [3.911, 1.443, 14.096], [1.948, 6.941, 14.08], [5.874, 6.941, 14.079], [-0.01, 5.111, 14.252], [-0.01, 8.814, 14.264], [3.91, 10.666, 15.932], [5.874, 1.424, 15.92], [1.947, 1.424, 15.919], [-0.011, 10.733, 15.948], [1.966, 8.878, 15.988], [5.855, 8.878, 15.988], [-0.01, 3.247, 16.003], [3.91, 3.306, 16.009], [1.937, 5.107, 16.069], [5.883, 5.107, 16.069], [3.91, 6.99, 16.072], [-0.011, 6.986, 16.1], [1.953, 3.26, 17.969], [1.953, 10.697, 17.963], [1.95, 7.009, 17.988], [5.867, 3.26, 17.969], [5.866, 10.697, 17.963], [5.869, 7.009, 17.988], [3.91, 5.136, 18.008], [3.91, 1.427, 17.932], [3.91, 8.864, 17.966], [-0.011, 5.126, 18.009], [-0.011, 1.432, 17.944], [-0.011, 8.865, 17.981], [1.95, 5.129, 19.96], [1.95, 1.425, 19.968], [1.955, 8.866, 19.966], [5.868, 5.129, 19.96], [5.869, 1.425, 19.968], [5.863, 8.866, 19.966], [3.909, 3.267, 19.95], [3.909, 10.688, 19.967], [3.909, 7.01, 19.962], [-0.011, 3.272, 19.948], [-0.011, 10.694, 19.966], [-0.011, 7.006, 19.962], [1.957, 3.258, 21.959], [1.949, 10.687, 21.987], [1.948, 7.015, 21.934], [5.861, 3.259, 21.959], [5.869, 10.687, 21.987], [5.87, 7.015, 21.934], [3.909, 5.136, 21.908], [3.909, 1.424, 21.975], [3.909, 8.854, 21.985], [-0.012, 5.138, 21.896], [-0.012, 1.423, 21.965], [-0.012, 8.856, 21.967]]}}], "notes_on_the_results": {"notes": ["at hole barriers under 0.13 eV the Fermi level is inside r²SCAN's own valence band, whose holes may hold the barrier up", "in 1 of its 4 cells the two crystals have mixed, so the interface isn't abrupt: the barrier there is that of the mixed layer found, and not of the contact's own crystal and face, and the interface energy includes the heat of that reaction, as far as this thin cell and short search let it go", "the search could add or remove atoms at the chemical potentials given, as if from a reservoir, and the interface energy includes what that gained; had the two crystals been their only source, with pure elements left over, the same cells would give 0.96 J/m², or less if those elements reacted in turn"]}, "run_times": ["structure search with the learned potential PET-MAD, 5 runs (95 to 189 atoms): 669 to 968 s each on 16 vCPUs (AMD EPYC, Intel Xeon).", "r²SCAN relaxation in our DFT code, 4 runs (95 to 189 atoms): 106 to 399 s each on 16 vCPUs (Intel Xeon).", "r²SCAN single point in our DFT code (95 atoms): 352 s on 16 vCPUs (Intel Xeon).", "r²SCAN single point in our DFT code, 2 runs (138 to 151 atoms): 245 to 563 s each on 16 vCPUs (Intel Xeon).", "r²SCAN single point in our DFT code (189 atoms): 99 s on 60 vCPUs (AMD EPYC)."]}